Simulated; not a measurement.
{"formula": "VFeRhIr", "space_group": "I-4m2", "property": "Bader charges", "method": {"name": "r²SCAN, with Bader's analysis of the density", "program": "our DFT code", "known_error": "In our tests on over 100 crystals, our DFT code's and VASP's mean charges of an element differed by 0.01 e in the median, and by about 0.3 e at most, in perchlorates, where our DFT code's match a calculation with all the electrons."}, "notes": ["A Bader charge is not an oxidation state: in a salt it's usually smaller, and in an alloy it also counts how the atoms share the space.", "Our own script averages the atoms' charges, and gives any maximum of the density on a bond between two like atoms of a non-metal or metalloid to those atoms.", "Electrons between the atoms, as in an electride, count as an atom's unless the density has a maximum there.", "The values leave out spin–orbit coupling.", "The remaining notes are on the crystal's structure and ground state.", "r²SCAN puts the magnetic metals Cr, Fe and Co too low in energy beside many of their compounds, so one that has been made can seem unstable, most of all where that element is among its competing phases.", "r²SCAN can give a metal moments that are too large, or that the real one lacks, and can choose the wrong order."], "values": {"mean_charges_e": {"V": 1.25, "Fe": 0.53, "Rh": -0.65, "Ir": -1.13}, "mean_basin_volumes_Å3": {"V": 9.1, "Fe": 10.3, "Rh": 15.7, "Ir": 18.4}}, "structure": {"cell": {"a": 3.886, "c": 7.083}, "sites": [["V", "2a", 0, 0, 0], ["Fe", "2b", 0, 0, 0.5], ["Rh", "2c", 0, 0.5, 0.25], ["Ir", "2d", 0, 0.5, 0.75]], "relaxed_in": "r²SCAN", "starting_structure": "a calculated one from the Alexandria database"}, "ground_state": {"method": "r²SCAN", "program": "our DFT code", "energy_above_hull_meV_per_atom": 47, "magnetic_order": "antiferromagnetic"}, "run_times": {"this_property": ["Our DFT code, r²SCAN single point with Bader charges (8 atoms, 810 k-points, spin-polarised): 70 s on 4 vCPUs (AMD EPYC)."]}}